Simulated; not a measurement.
{"material": "amorphous In₆₈Sn₃₂ oxide", "family": "amorphous oxide semiconductors", "design": {"base": "In", "second": "Sn", "second_percent": 32, "third": null, "third_percent": 0, "fourth": null, "fourth_percent": 0}, "nominal_atomic_percent": {"In": 25.56, "O": 62.41, "Sn": 12.03}, "method": "One cell of this glass, which learned potentials quenched from the melt and DFT then relaxed. One cell's values scatter about the glass's. Springs kept the hot anions from pairing. So fast a quench leaves more disorder than a real glass has, and the composition may really crystallise or unmix. VASP then calculated the cells in r²SCAN+rVV10 at one k-point, without spin. A cell counts as relaxed if no force is over 0.15 eV/Å. A learned potential proposes how the ions follow a strain or a field, and directions in which it slides are pinned. That can leave one cell's modulus a fifth too high. The moduli are Voigt's averages, an upper bound. Neighbours are counted within 1.32 times the cation's usual distance to its three nearest anions, and their means are over the cations. The mean bond length averages each kind of bond's median. The formation energy is from the elements' crystals and molecules, whose runs had their own cutoff and k-meshes, with no correction. The electrons' responses are plain r²SCAN's. ε∞ is from our DFT code, by perturbation theory on a 3×3×3 mesh, with the cells as VASP had relaxed them. The ions' part of κ is VASP's, with Born charges from a finite field at one k-point. The spectrum is VASP's, of independent electrons on a 3×3×3 mesh, with the empty bands raised by HSE06's shift. Tauc's line is fitted where α is 30,000 to 200,000 per cm, and no gap is given where it ends well below the cells' lowest transitions. The index is at 633 nm, from our DFT code's ε∞, with that spectrum's dispersion.", "check_against_measurements": {"summary": "Against measurements on dense films and bulk glasses of oxides and oxynitrides, this method's mean error, and its root-mean-square error in a change, were: density 1% low and 5% (45 cases); Young's modulus 18% low and 21% (29 cases); index 1% high and 3% (34 cases); dielectric constant κ 3% low and 37% (76 cases); Tauc gap 13% low and 23% (31 cases, and 1 with no value). Over amorphous materials of all sorts, they were 1% high and 2% for 50 bond lengths, and 1% high and 13% for 53 coordination numbers. No formation energy or thermal conductivity was compared. Those cases had ε∞ from VASP's finite field at one k-point, so the index and κ with our DFT code's ε∞ haven't been compared with measurements.", "properties": {"density": {"bar": "met", "least_change_taken_as_resolved": "12%"}, "Young's modulus": {"bar": "missed, with an error in a change of 21% (23% among films), against a bar of 11% and 64% for predicting no change", "least_change_taken_as_resolved": "26%"}, "refractive index": {"bar": "missed, with an error in a change of 4.1% among films, against a bar of 3.5% and 19% for predicting no change", "least_change_taken_as_resolved": "7%"}, "dielectric constant κ": {"bar": "missed, with an error in a change of 37% (45% among films), against a bar of 15% and 90% for predicting no change", "least_change_taken_as_resolved": "57%"}, "mean bond length": {"bar": "missed, with an error in a change of 2.7% among films, against a bar of 2% and 22% for predicting no change", "least_change_taken_as_resolved": "4%"}, "mean coordination number": {"bar": "missed, with an error in a change of 13% (15% among films), against a bar of 10% and 69% for predicting no change", "least_change_taken_as_resolved": "17%"}}}, "atoms_in_the_cell": {"In": 26, "O": 63, "Sn": 12}, "density_g_per_cm3": 6.638, "youngs_modulus_gpa": 123.7, "mean_coordination": 5.658, "mean_bond_length_angstrom": 2.127, "formation_energy_ev_per_atom": -1.764, "static_dielectric_constant": 14.538, "refractive_index": 2.157, "bulk_modulus_gpa": 120.337, "shear_modulus_gpa": 46.55, "electronic_dielectric_constant": 4.373, "hse06_gap_between_levels_at_gamma_ev": 2.203, "failures": [], "structure_from_the_learned_potential": {"cubic_cell_side_angstrom": 11.08, "positions_angstrom": {"In": [[3.961, 1.778, 4.631], [3.429, 7.711, 0.6], [1.203, 1.176, 3.205], [9.455, 0.601, 0.016], [9.44, 6.191, 2.712], [2.575, 8.074, 7.522], [2.786, 0.701, 7.464], [9.397, 3.389, 4.908], [7.025, 8.262, 3.524], [8.59, 6.113, 9.873], [1.18, 6.281, 5.068], [11.068, 7.234, 0.22], [4.802, 4.102, 6.969], [1.14, 2.698, 6.098], [1.314, 2.436, 10.204], [8.821, 3.548, 0.861], [4.859, 0.09, 9.959], [2.055, 4.787, 2.324], [8.098, 9.597, 8.485], [6.581, 4.216, 3.845], [6.007, 5.842, 1.292], [9.464, 8.508, 5.611], [5.266, 6.92, 8.989], [9.105, 2.484, 8.685], [6.152, 3.371, 9.831], [4.153, 2.491, 1.501]], "O": [[4.577, 10.966, 7.925], [1.633, 6.074, 0.636], [7.024, 6.036, 8.385], [2.601, 0.762, 9.733], [1.474, 8.763, 0.929], [8.392, 8.218, 10.09], [4.944, 1.973, 10.753], [6.09, 9.539, 2.103], [8.856, 2.171, 6.674], [7.186, 10.903, 7.129], [5.851, 6.257, 3.434], [3.103, 7.136, 9.557], [8.373, 6.994, 4.497], [7.296, 8.358, 6.708], [2.241, 10.292, 3.047], [7.736, 4.489, 5.6], [4.022, 5.658, 0.796], [1.732, 9.927, 7.8], [2.182, 0.915, 5.331], [7.874, 2.309, 10.422], [0.703, 1.494, 7.876], [8.298, 9.787, 4.277], [5.358, 5.972, 6.115], [3.804, 9.991, 0.448], [7.902, 1.703, 4.285], [9.233, 0.326, 9.007], [9.385, 4.523, 8.699], [5.72, 3.763, 2.037], [10.31, 7.983, 2.001], [1.438, 6.408, 7.146], [2.567, 3.545, 0.415], [10.394, 2.443, 10.46], [3.164, 2.819, 6.773], [4.66, 8.363, 7.636], [8.55, 4.28, 2.952], [6.222, 2.757, 7.803], [0.209, 8.164, 4.646], [7.169, 4.865, 10.933], [11.076, 2.37, 4.377], [2.96, 5.435, 4.138], [10.643, 6.909, 9.371], [8.5, 10.307, 1.275], [4.494, 0.814, 2.781], [5.376, 0.418, 5.442], [0.291, 5.454, 3.337], [4.535, 4.787, 9.075], [9.696, 5.504, 0.637], [10.723, 10.786, 3.198], [5.52, 3.033, 5.196], [5.246, 8.872, 4.639], [2.703, 2.82, 3.096], [7.623, 7.289, 1.69], [9.317, 1.71, 1.818], [3.699, 7.974, 2.673], [0.106, 10.395, 10.309], [5.586, 7.632, 10.961], [9.902, 9.494, 7.337], [1.372, 4.313, 9.084], [9.535, 6.658, 6.838], [2.785, 7.837, 5.438], [1.365, 1.15, 1.092], [6.656, 10.195, 10.038], [11.071, 4.409, 6.175]], "Sn": [[11.05, 10.722, 8.314], [0.633, 9.061, 2.929], [7.165, 8.93, 0.46], [2.805, 5.165, 10.228], [10.943, 5.51, 7.945], [5.633, 9.761, 6.511], [6.95, 1.605, 6.172], [8.752, 0.259, 3.098], [1.88, 10.603, 0.143], [4.24, 9.927, 2.753], [4.265, 6.936, 4.51], [7.56, 6.291, 6.447]]}}, "structure_relaxed_by_dft": {"cubic_cell_side_angstrom": 11.066, "positions_angstrom": {"In": [[3.957, 1.773, 4.606], [3.432, 7.715, 0.599], [1.19, 1.177, 3.202], [9.463, 0.602, 0.029], [9.421, 6.188, 2.701], [2.574, 8.069, 7.507], [2.801, 0.706, 7.456], [9.389, 3.399, 4.892], [7.011, 8.252, 3.522], [8.59, 6.103, 9.861], [1.161, 6.25, 5.068], [11.051, 7.259, 0.213], [4.785, 4.099, 6.963], [1.136, 2.697, 6.103], [1.313, 2.436, 10.155], [8.829, 3.55, 0.856], [4.857, 0.087, 9.957], [2.025, 4.778, 2.311], [8.092, 9.585, 8.48], [6.566, 4.21, 3.835], [6.0, 5.836, 1.284], [9.447, 8.499, 5.602], [5.262, 6.908, 8.972], [9.104, 2.478, 8.668], [6.153, 3.368, 9.819], [4.135, 2.495, 1.489]], "O": [[4.575, 10.928, 7.927], [1.616, 6.07, 0.637], [7.022, 6.017, 8.375], [2.609, 0.761, 9.723], [1.477, 8.757, 0.935], [8.406, 8.209, 10.085], [4.943, 1.973, 10.737], [6.08, 9.527, 2.094], [8.856, 2.167, 6.656], [7.193, 10.892, 7.11], [5.84, 6.25, 3.427], [3.091, 7.146, 9.545], [8.357, 6.981, 4.493], [7.286, 8.343, 6.701], [2.244, 10.282, 3.076], [7.724, 4.475, 5.596], [4.015, 5.653, 0.782], [1.732, 9.921, 7.787], [2.185, 0.916, 5.335], [7.872, 2.304, 10.411], [0.684, 1.503, 7.882], [8.283, 9.779, 4.274], [5.345, 5.961, 6.1], [3.806, 9.979, 0.454], [7.871, 1.701, 4.272], [9.226, 0.322, 9.005], [9.385, 4.516, 8.691], [5.705, 3.754, 2.026], [10.305, 7.979, 2.01], [1.463, 6.387, 7.141], [2.553, 3.534, 0.396], [10.389, 2.45, 10.456], [3.138, 2.827, 6.829], [4.659, 8.336, 7.604], [8.53, 4.276, 2.938], [6.215, 2.753, 7.789], [0.204, 8.135, 4.647], [7.167, 4.862, 10.918], [11.048, 2.339, 4.394], [2.94, 5.428, 4.117], [10.645, 6.919, 9.348], [8.487, 10.301, 1.276], [4.48, 0.814, 2.76], [5.358, 0.415, 5.436], [0.266, 5.424, 3.337], [4.523, 4.781, 9.065], [9.704, 5.501, 0.633], [10.706, 10.759, 3.201], [5.491, 3.04, 5.188], [5.228, 8.873, 4.63], [2.681, 2.82, 3.091], [7.623, 7.278, 1.687], [9.334, 1.719, 1.832], [3.686, 7.956, 2.673], [0.12, 10.364, 10.289], [5.589, 7.625, 10.94], [9.899, 9.472, 7.329], [1.359, 4.324, 9.065], [9.533, 6.644, 6.826], [2.772, 7.832, 5.423], [1.35, 1.136, 1.094], [6.649, 10.174, 10.021], [11.058, 4.414, 6.16]], "Sn": [[11.035, 10.708, 8.301], [0.646, 9.044, 2.945], [7.164, 8.917, 0.46], [2.791, 5.171, 10.212], [10.94, 5.51, 7.936], [5.632, 9.751, 6.507], [6.943, 1.609, 6.163], [8.743, 0.264, 3.097], [1.886, 10.591, 0.143], [4.241, 9.908, 2.778], [4.25, 6.921, 4.502], [7.557, 6.276, 6.441]]}}, "run_times": ["r²SCAN response to a field in our DFT code, 4 runs (96 to 101 atoms): 29 to 35 s each on one H100."]}